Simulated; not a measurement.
{"formula": "BaBe2VF8", "space_group": "R-3", "property": "effective masses", "method": {"name": "r²SCAN+U without spin–orbit coupling or phonons, as the bare bands' conductivity masses, averaged over each edge's carriers at 300 K", "program": "The DFT code and BoltzTraP2 26.3.1"}, "notes": ["A carrier's mass is the harmonic mean over directions.", "The distance to the next band is the least at one k-point, among the states within 0.1 eV of the edge.", "A density-of-states mass is that of one band with both spins which would hold as many carriers.", "The moments are held in their order, which a real crystal may have lost at 300 K. Another order, even of nearly the same energy, can halve or double a heavy mass.", "Values are capped at 50 mₑ. A heavier mass is only rough, and the interpolation's noise can make it far too light.", "These masses can depend strongly on the U, and with the same U two codes differed by a quarter in one of our tests. Real carriers in such a crystal may hop as small polarons, which are left out.", "Coordinates of k are in the reciprocal axes of the conventional cell.", "The remaining notes are on the crystal's structure and ground state.", "In our tests on five chlorides and bromides, the gap in r²SCAN with a U was up to 1.5 eV too narrow. We have tested no fluoride, whose gap may be several eV too narrow.", "r²SCAN+U can choose the wrong magnetic order, or give one to a crystal that really has none."], "caution": "Some of these results are doubtful; see the notes after them.", "values": {"electron_mass_mₑ": 0.56, "electron_masses_by_direction_mₑ": {"in the ab plane": 0.58, "along c": 0.54}, "electron_density_of_states_mass_mₑ": 0.35, "effective_density_of_conduction_states_at_300_K_per_cm3": 5.2e+18, "conduction_bottom_at": "Γ", "distance_to_the_next_conduction_band_of_its_spin_eV": 0.28, "distance_to_the_conduction_bottom_of_the_other_spin_eV": 0.3, "hole_mass_mₑ": "over 50", "hole_masses_by_direction_mₑ": {"in the ab plane": 45, "along c": "over 50"}, "hole_density_of_states_mass_mₑ": 19, "effective_density_of_valence_states_at_300_K_per_cm3": 2.1e+21, "valence_top_at": "zone-boundary point k = (0, 0, 1.5)", "distance_to_the_next_valence_band_of_its_spin_eV": 0.04, "distance_to_the_valence_top_of_the_other_spin_eV": "over 3"}, "structure": {"cell": {"a": 4.87, "c": 21.319}, "sites": [["Ba", "3a", 0, 0, 0], ["Be", "6c", 0, 0, 0.2456], ["V", "3b", 0, 0, 0.5], ["F", "6c", 0, 0, 0.3186], ["F", "18f", 0.006, 0.307, 0.2254]], "relaxed_in": "r²SCAN+U (U = 1 eV on V)", "starting_structure": "a calculated one from the Alexandria database"}, "ground_state": {"method": "r²SCAN+U", "program": "dft", "energy_above_hull_meV_per_atom": 9, "magnetic_order": "ferromagnetic", "kind_of_order_is_decided_in_this_method": false}, "notes_on_the_results": {"notes": ["The valence band comes within 0.02 eV of its top at Γ too.", "Holes, whose edge lies at the zone-boundary point k = (0, 0, 1.5): 44.9 mₑ in the ab plane and 1600 along c, with a harmonic mean of 66. Their band comes within 0.02 eV of that edge at Γ, where the gap counts as direct. Their density-of-states mass, that of one band with both spins which would hold as many carriers as all their valleys do, is 18.9 mₑ. At the edge's own wavevector, the next band of its spin lies 0.07 eV lower. Among the states within 0.1 eV of the edge, that vertical distance falls to about 0.04 eV. The other spin's edge lies about 5.03 eV lower.", "The remaining notes are on the crystal's structure and ground state.", "The magnetic order is undecided, since the lowest states are too close to rank with confidence.", "The gap depends on the order: in r²SCAN+U and on the same k-points, another state, with opposed spins and no net moment, has a gap that is 0.16 eV wider."], "on_the_method": {"known_error": "We have no test on magnets or on bands as narrow as its holes', whose masses depend strongly on the functional and the U, and whose real carriers often hop as small polarons."}}, "run_times": {"this_property": ["r²SCAN+U single point with band energies, 5 runs (12 atoms, 256 k-points, spin-polarised): from 16 s (bands at 94 k-points) to 31 s (bands at 320 k-points) on 16 vCPUs (Intel Xeon), summing to 1.9 min.", "BoltzTraP2, band interpolation and Boltzmann transport (12 atoms, 7 bands, 207 irreducible k-points): 7 s on 4 vCPUs (AMD EPYC).", "Together these used 30 vCPU-minutes."]}}